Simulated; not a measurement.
{"formula": "Ag2Mo2O7", "space_group": "P-1", "property": "the electronic and static permittivities, Born charges and optical vibrations at Γ", "method": {"name": "the dielectric response, starting from the crystal as relaxed in revPBE+D3", "program": "our DFT code", "run_in": "revPBE+D3", "as_run": ["Our DFT code calculated the response to a field and the vibrations at Γ by perturbation theory in revPBE+D3, for the relaxed crystal. The k-mesh may be coarse for the vibrations. It wasn't refined further, since a small error in their forces would change the static permittivity by under 4%."], "by_quantity": ["birefringence: revPBE+D3, of the electrons alone, at long wavelengths; in size", "refractive index: revPBE+D3, of the electrons alone, at long wavelengths"], "in_general": "Perturbation theory gives the electronic permittivity and, except in most magnets, the Born charges. Where it can't take the ground state's functional, another stands in. Harmonic vibrations give the ions' part. Against measurements, r²SCAN's electronic permittivity was typically 5% off (HSE06's 2%), at worst 31% high or 66% low, and the top frequency 3%. Across 120 crystals, r²SCAN's static permittivity was typically 4% off below 20, and 21% above. Our DFT code gives the electrons' response and force constants. A repeat uses VASP. Our own scripts take slopes where runs give only forces or Berry phases, impose symmetry and sum rules, find the modes, and apply Gonze and Lee's formulas."}, "notes": ["Our DFT code calculated the response to a field and the vibrations at Γ by perturbation theory in revPBE+D3, for the relaxed crystal. The k-mesh may be coarse for the vibrations. It wasn't refined further, since a small error in their forces would change the static permittivity by under 4%."], "values": {"electronic_permittivity": 5.87, "static_permittivity": 18.8, "refractive_index": 2.422, "birefringence": 0.304, "lowest_optical_vibration_at_Γ_in_cm⁻¹": 36, "highest_vibration_at_Γ_without_the_longitudinal_shift_in_cm⁻¹": 899, "highest_vibration_at_Γ_with_the_longitudinal_shift_in_cm⁻¹": 915}, "structure": {"cell": {"a": 6.097, "b": 7.653, "c": 7.67, "alpha": 111.45, "beta": 91.78, "gamma": 113.89}, "sites": [["Ag", "2i", 0.1835, 0.1858, 0.1994], ["Ag", "2i", 0.2322, 0.7269, 0.5417], ["Mo", "2i", 0.2425, 0.7265, 0.0411], ["Mo", "2i", 0.3313, 0.3266, 0.7462], ["O", "2i", 0.0749, 0.3798, 0.8926], ["O", "2i", 0.1414, 0.7461, 0.8337], ["O", "2i", 0.1639, 0.058, 0.6687], ["O", "2i", 0.2589, 0.3876, 0.5602], ["O", "2i", 0.3533, 0.641, 0.2661], ["O", "2i", 0.3746, 0.9863, 0.2139], ["O", "2i", 0.4927, 0.3354, 0.0366]], "relaxed_in": "revPBE+D3", "starting_structure": "a measured one from the Crystallography Open Database"}, "notes_on_the_results": {"notes": ["Electronic permittivity ε∞, with the ions held: principal values of 5.16, 5.81 and 6.63, with a mean of 5.87. Well below the gap and above the vibrations, the mean gives a refractive index of 2.422, and the birefringence is 0.304.", "Born charges in e, as means over directions, with their range over an element's sites: Ag +1.34 to +1.39, Mo +5.34 to +5.71, O −2.77 to −1.42.", "Static permittivity, with the ions free and the cell held: principal values of 11.4, 19.1 and 25.9, with a mean of 18.8. Of the 12.9 that the ions add to the mean, 2.57 comes from the vibration at 60 cm⁻¹ (kinetic energy 72% Ag, 15% Mo and 13% O), 1.67 from that at 36 cm⁻¹ (91% Ag) and 1.28 from that at 74 cm⁻¹ (76% Ag, 13% Mo and 11% O). The polar vibrations' mean frequency, weighted by what each adds and taken over inverse squares, is 68 cm⁻¹.", "Optical vibrations at Γ, without the longitudinal shift, run from 36 to 899 cm⁻¹, and number 63. The lowest one's kinetic energy is 91% Ag, and the highest one's 90% O and 10% Mo. With the field that a long polar wave brings, the highest frequency in any direction is 915 cm⁻¹."]}, "run_times": {"this_calculation": ["Our DFT code, revPBE+D3 DFPT Γ-point phonons, permittivity and Born charges with their ground state (22 atoms, 64 k-points, further k-points of its own for the field's response): 3.1 min on 16 vCPUs (Intel Xeon)."]}}